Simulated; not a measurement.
{"formula": "Zr2Cr3Mn", "space_group": "C2/m", "property": "surface energy and work function", "of": {"face": "(2 0 -1)", "termination": "half a plane of Cr, with Zr at 0.53 Å beneath it as cut"}, "method": {"name": "r²SCAN on a slab", "program": "dft", "known_error": "In our r²SCAN tests on four faces of Fe and Ni, work functions were 0.25 to 1.0 eV too low, and Fe's mean surface energy matched measurement; other magnets' are untested."}, "notes": ["The slab was started in the crystal's magnetic order, and no other was tried at the face.", "The surface stress is rough: in our test on one face of a metal, it went from 0.8 to 1.9 N/m with the mesh and the thickness.", "The moments are sizes, for each element's outermost atoms, however deep those lie. Each is within a sphere whose radius is about 0.4 of its atom's shortest bond, so a change in that bond at the face changes the value by that alone.", "The cut leaves half of one plane on each side, and a face that ends in a whole plane can have very different values.", "The cut breaks 29.7 Zr–Cr (2.93 to 3.12 Å), 12.7 Zr–Zr (3.19 to 3.20 Å), 8.5 Cr–Cr (2.57 Å), 8.5 Zr–Mn (2.93 Å) and 4.2 Cr–Mn (2.66 Å) bonds per nm², for the two new faces together.", "The slab is bare and stoichiometric. A learned potential (PET-OMat) chose its cut and starting positions, from which r²SCAN relaxed it. A reconstruction may have been missed, and no other thickness was tried.", "The remaining notes are on the crystal's structure and ground state.", "r²SCAN puts the magnetic metals Cr, Fe and Co too low in energy beside many of their compounds, so one that has been made can seem unstable, most of all where that element is among its competing phases.", "r²SCAN can give a metal moments that are too large, or that the real one lacks, and can choose the wrong order.", "r²SCAN's large moments on Cr made several metals' volumes over 5% too large in our tests."], "values": {"surface_energy_J_per_m2": 2.26, "work_function_eV": 3.22, "tensile_surface_stress_averaged_over_directions_N_per_m": 0.1, "outer_atoms_move_out_from_slab_middle_A": {"Cr": -0.05}, "moment_within_spheres_of_topmost_atoms_μB": {"Cr": 3.46, "Mn": 3.31}, "their_moment_within_spheres_in_the_crystal_μB": {"Cr": 2.64, "Mn": 3.11}}, "structure": {"cell": {"a": 8.769, "b": 5.373, "c": 5.32, "beta": 127.34}, "sites": [["Zr", "4i", 0.3749, 0, 0.6242], ["Cr", "2a", 0, 0, 0], ["Cr", "4e", 0.25, 0.25, 0], ["Mn", "2c", 0, 0, 0.5]], "relaxed_in": "r²SCAN", "starting_structure": "a calculated one from the Alexandria database", "slab": {"atoms": 36, "thickness_A": 12.7, "surface_cell": {"a": 5.14, "b": 9.18, "gamma": 92.9}}}, "ground_state": {"method": "r²SCAN", "program": "dft", "energy_above_hull_meV_per_atom": 76, "magnetic_order": "ferrimagnetic"}, "notes_on_the_results": {"notes": ["Another cut of this face gives 2.03 J/m², as the mean of its two sides.", "The remaining notes are on the crystal's structure and ground state.", "The crystal's relaxation began in space group R-3m with 6 atoms in the primitive cell, and didn't keep that symmetry."]}, "run_times": {"this_property": ["The learned potential PET-OMat, first guess at the structure, which DFT may not use (6 atoms): 8 s on 4 vCPUs (AMD EPYC).", "The learned potential PET-OMat, screening and relaxations of candidate slabs, 4 runs (at most 96 atoms): from 44 s (1 face) to 3.2 min (12 faces) on 16 vCPUs, summing to 5.5 min.", "r²SCAN relaxation in a fixed cell, 6 runs (spin-polarised, cell with vacuum): from 2.2 min (18 atoms, 64 k-points, 6 steps) to 5.8 min (18 atoms, 56 k-points, 8 steps) on 16 vCPUs (Intel Xeon), summing to 25 min.", "r²SCAN single point, 12 runs (spin-polarised): from 38 s (6 atoms, 1,936 k-points) to 4.9 min (12 atoms, 1,232 k-points) on 16 vCPUs (Intel Xeon), summing to 35 min.", "Together these used 18 vCPU-hours.", "These runs were for 6 cuts of its faces together."]}}